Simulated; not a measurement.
{"formula": "K3Mg2CoF9", "space_group": "P-3m1", "property": "refractive index and optical absorption", "method": {"name": "r²SCAN+U by independent particles, moved to HSE06's gap, without excitons, local fields, phonons or spin–orbit coupling", "program": "dft", "known_error": "We have no test on magnets, and in our tests on 54 other crystals with direct gaps over 1.2 eV, it missed the refractive index measured below the gap by 3% on average."}, "notes": ["In a magnet one shift for all transitions is crude, and those within an ion's own shell, which colour many such crystals, are missing.", "The onsets share the error of HSE06's gap. In our tests on 44 magnetic insulators of 3d metals, HSE06 missed the measured gap, mostly an edge of absorption, by 0.7 eV on average, and was usually too wide.", "The remaining notes are on the crystal's structure and ground state.", "In our tests on five chlorides and bromides, the gap in r²SCAN with a U was up to 1.5 eV too narrow. We have tested no fluoride, whose gap may be several eV too narrow.", "r²SCAN+U can choose the wrong magnetic order, or give one to a crystal that really has none."], "caution": "The crystal's structure or ground state is in some doubt; see the notes after the results.", "structure": {"cell": {"a": 5.67, "c": 6.943}, "sites": [["K", "1a", 0, 0, 0], ["K", "2d", "1/3", "2/3", 0.3366], ["Mg", "2d", "1/3", "2/3", 0.8376], ["Co", "1b", 0, 0, 0.5], ["F", "3e", 0.5, 0, 0], ["F", "6i", 0.1695, 0.8305, 0.6699]], "relaxed_in": "r²SCAN+U (U = 2.3 eV on Co)", "starting_structure": "a calculated one from the Alexandria database"}, "values": {"refractive_index_at_long_wavelengths": 1.44, "electronic_permittivity": 2.07, "refractive_index_at_589_nm": 1.45, "refractive_index_at_589_nm_by_polarisation": {"across c": 1.45, "along c": 1.44}, "birefringence_at_long_wavelengths": 0.001, "birefringence_at_589_nm": 0.001, "abbe_number": 110, "onset_of_direct_absorption_at_1_per_μm_eV": 7.64, "onset_above_band_gap_eV": 2.55, "onset_of_direct_absorption_at_10_per_μm_eV": 9.13, "direct_absorption_at_589_nm_per_μm": 0, "efficiency_of_an_ideal_solar_cell_0.5_μm_thick_by_direct_absorption_percent": 0.0}, "ground_state": {"method": "r²SCAN+U", "program": "dft", "energy_above_hull_meV_per_atom": 1, "magnetic_order": "ferromagnetic", "kind_of_order_is_decided_in_this_method": false}, "notes_on_the_results": {"notes": ["Every transition is moved up by 1.18 eV, which makes the least direct gap 5.15 eV, as in HSE06. The band gap in HSE06 is 5.10 eV, and without phonons nothing is absorbed between the two.", "The transition across r²SCAN+U's least direct gap, at M, is forbidden or nearly so: its Kane energy 2|p|²/m is under 0.01 eV. No transition at that point up to 3.0 eV higher has a mean Kane energy of 1 eV.", "Direct absorption that is under 1 per μm, but can still matter in a thick piece, begins at the least direct gap of 5.15 eV.", "Some polarisation reaches 1 per μm at 7.61 eV, and at 7.74 eV all of them do, a spread of 0.12 eV. By axis, it is first reached at 7.61 eV across c and 7.74 eV along c.", "Up to 12 eV, the mean ε₂, smoothed by 0.1 eV, has peaks of 0.19 at 8.0 eV, 0.43 at 9.2 eV and 0.98 at 10.7 eV.", "The remaining notes are on the crystal's structure and ground state.", "The magnetic order is undecided, since the lowest states are too close to rank with confidence."]}, "run_times": {"this_property": ["HSE06 single point with band energies (15 atoms, 36 k-points, bands at 3 k-points, spin-polarised): 33 s on 16 vCPUs (AMD EPYC).", "r²SCAN+U single point with independent-particle optics (15 atoms, 288 k-points, 113 bands, k·p interpolation between the k-points, spin-polarised): 43 s on 16 vCPUs (Intel Xeon).", "r²SCAN+U single point with independent-particle optics (15 atoms, 288 k-points, 1 k-point for the optics, 31 empty bands, spin-polarised): 25 s on 16 vCPUs (AMD EPYC).", "Together these used 27 vCPU-minutes."]}}